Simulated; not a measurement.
{"formula": "AuTeI", "space_group": "P2_1/c", "property": "the gap in a hybrid made for molecules, with unscreened exchange at long range", "method": {"name": "a long-range corrected hybrid, starting from the crystal as relaxed in r²SCAN+rVV10", "program": "dft", "settings": {"hybrid": "CAM-B3LYP"}, "run_in": "CAM-B3LYP", "as_run": ["The DFT code calculated the crystal as relaxed in r²SCAN+rVV10, with no atom moved, in CAM-B3LYP, which has 19% exact exchange at short range and 65% at long range, with parameters fitted to molecules."], "in_general": "CAM-B3LYP (Yanai et al., 2004) and LC-ωPBE (Vydrov and Scuseria, 2006) lack a crystal's screening. Spin–orbit coupling and zero-point motion are left out. Allowing for those, in our tests CAM-B3LYP's gaps were 1 to 3 eV too wide in semiconductors and main-group oxides, and LC-ωPBE's 4 to 5, reaching 5 and 7 with partly filled d shells. CAM-B3LYP was within about 1 eV in alkali halides and alkaline-earth fluorides. The DFT code gives the levels and the moments. Our own scripts find the band edges, taking levels between the k-mesh's points from a like hybrid of shorter range.", "caveats": ["Spin–orbit coupling, which is left out, may narrow this gap. In our tests on 207 iodides, pooled over methods from PBE and r²SCAN to hybrids and G₀W₀, it took 0.2 eV off the gap in the median, and up to 0.5."]}, "notes": ["The DFT code calculated the crystal as relaxed in r²SCAN+rVV10, with no atom moved, in CAM-B3LYP, which has 19% exact exchange at short range and 65% at long range, with parameters fitted to molecules."], "values": {"band_gap_by_CAM-B3LYP_in_eV": 3.54}, "structure": {"cell": {"a": 7.282, "b": 7.672, "c": 7.309, "beta": 105.5}, "sites": [["Au", "4e", 0.0312, 0.1372, 0.2663], ["Te", "4e", 0.1764, 0.634, 0.9862], ["I", "4e", 0.3214, 0.0899, 0.1063]], "relaxed_in": "r²SCAN+rVV10", "starting_structure": "a measured one from the Crystallography Open Database"}, "notes_on_the_results": {"notes": ["Band gap (CAM-B3LYP): 3.54 eV, indirect, from Γ to a point near k = (0, 0.4, 0). The least direct gap is 3.66 eV, at a point near k = (0, 0.4, 0). Spin–orbit coupling, which is left out, may narrow this gap. In our tests on 207 iodides, pooled over methods from PBE and r²SCAN to hybrids and G₀W₀, it took 0.2 eV off the gap in the median, and up to 0.5. r²SCAN+rVV10's own gap is 1.05 eV, from a point near k = (0.17, 0, 0.17) to a point near k = (0, 0.4, 0), and its least direct gap is 1.12 eV. Here k is in the reciprocal axes of the conventional cell."]}, "run_times": {"this_calculation": ["CAM-B3LYP single point (12 atoms, 40 k-points): 1.7 min on 32 vCPUs (AMD EPYC).", "The DFT code, double-range-separated hybrid single point with band energies (12 atoms, 40 k-points, bands at 10 k-points): 1.8 min on 32 vCPUs (AMD EPYC).", "Together these used 1.9 vCPU-hours."]}}